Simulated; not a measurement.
{"formula": "Ba4Rh2In3", "space_group": "C2/m", "property": "magnetic ground state among collinear orders", "method": {"name": "r²SCAN", "program": "dft", "known_error": "On metals with no moment on V to Ni or in an f shell in our tests, it told rightly whether a magnet has a net moment or is an antiferromagnet in 4 of 7, gave moments to 7 of 18 that have no magnetic order, and made weak magnets' moments several times too large. Its competing phases and elements may have used one too. Put on one zero, their energies agreed within 0.13 meV per atom in nine of ten, but about one magnetic run in fifty ended in another state."}, "notes": ["The moments are spins alone, and a site's is that within a sphere whose radius is about 0.4 of its atom's shortest bond.", "A label such as Ba1 counts that element's sites, in the structure's order.", "The polarisation is averaged over about 0.1 eV."], "caution": "Some of these results are doubtful; see the notes after them.", "structure": {"cell": {"a": 18.195, "b": 4.273, "c": 8.428, "beta": 113.65}, "sites": [["Ba", "4i", 0.2225, 0, 0.1798], ["Ba", "4i", 0.4253, 0, 0.6159], ["Rh", "4i", 0.42, 0, 0.0604], ["In", "2a", 0, 0, 0], ["In", "4i", 0.0993, 0, 0.7502]], "relaxed_in": "r²SCAN", "starting_structure": "a calculated one from the Alexandria database"}, "values": {"magnetic_order": "ferromagnetic", "kind_of_order_is_decided_in_this_method": false, "net_moment_μB_per_formula_unit": 0.59, "magnetisation_T": 0.023, "site_moments_μB": {"Ba1": 0.03}, "spin_polarisation_at_fermi_level_percent": 18, "list_of_orders": [{"order": "parallel spins", "energy_meV_per_magnetic_atom": 0}, {"order": "no moments", "energy_meV_per_magnetic_atom": 7.0}]}, "ground_state": {"method": "r²SCAN", "program": "dft", "energy_above_hull_meV_per_atom": 23}, "notes_on_the_results": {"notes": ["By their coarse meshes of k-points, the list's energies can be several meV off.", "The magnetic order is undecided, since no order with opposed spins was tried. The values are for parallel spins. DFT often gives a metal weak moments that the real one lacks, so this one's may not be real.", "This is the lowest state found from two collinear starts. The list's distances and energies, per Ba, are from rougher runs with fewer k-points, on the structure relaxed from parallel spins. With the two compared states relaxed and with the full k-points, the best other state lies 6.8 meV per Ba higher. Most of the moment lies outside the spheres of the atoms that count as magnetic, so these energies aren't couplings between those atoms' spins."]}}